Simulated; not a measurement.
{"formula": "Mg2PdAl3", "space_group": "R-3m", "property": "Bader charges", "method": {"name": "r²SCAN, with Bader's analysis of the density", "program": "our DFT code", "known_error": "In our tests on over 100 crystals, our DFT code's and VASP's mean charges of an element differed by 0.01 e in the median, and by about 0.3 e at most, in perchlorates, where our DFT code's match a calculation with all the electrons."}, "notes": ["A Bader charge is not an oxidation state: in a salt it's usually smaller, and in an alloy it also counts how the atoms share the space.", "Our own script averages the atoms' charges, and gives any maximum of the density on a bond between two like atoms of a non-metal or metalloid to those atoms.", "Electrons between the atoms, as in an electride, count as an atom's unless the density has a maximum there."], "values": {"mean_charges_e": {"Mg": 1.58, "Pd": -2.87, "Al": -0.09}, "mean_basin_volumes_Å3": {"Mg": 6.5, "Pd": 32.2, "Al": 19.3}}, "structure": {"cell": {"a": 5.32, "c": 12.598}, "sites": [["Mg", "6c", 0, 0, 0.3737], ["Pd", "3a", 0, 0, 0], ["Al", "9d", 0.5, 0, 0.5]], "relaxed_in": "r²SCAN", "starting_structure": "a calculated one, made by putting other elements into a structure from the Materials Project or the Crystallography Open Database and relaxing it with the learned potential PET-OMat"}, "ground_state": {"method": "r²SCAN", "program": "our DFT code", "energy_above_hull_meV_per_atom": 36, "magnetic_order": "none"}, "notes_on_the_results": {"notes": ["The remaining notes are on the crystal's structure and ground state.", "The crystal lies 36 meV per atom above another structure of this formula, one from Alexandria in space group P6_3/mmc."]}, "run_times": {"this_property": ["Our DFT code, r²SCAN single point with Bader charges (6 atoms, 1,024 k-points): 27 s on 4 vCPUs (AMD EPYC)."]}}